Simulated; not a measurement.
{"formula": "SrCaInGa", "space_group": "F-43m", "property": "plasma frequency and Fermi velocity", "method": {"name": "r²SCAN", "program": "The DFT code and BoltzTraP2 26.3.1", "known_error": "In our tests on 28 metals, its plasma frequencies missed the measured ones by 13% in the median and were mostly too high, most of all in the magnets Fe and FeSn, at 1.7 and 2.6 times the measured."}, "notes": ["BoltzTraP2 interpolated the bands from 969 irreducible k-points. The sums over the Fermi surface are at 300 K, without spin–orbit coupling. The plasma frequency is Drude's, unscreened. All electrons are taken to have one mean free path λ, which isn't calculated. Correlations that make electrons heavier are left out."], "values": {"plasma_frequency_eV": 5.08, "rms_fermi_velocity_1e5_m_per_s": 7.6, "resistivity_times_mean_free_path_1e-16_ohm_m2": 15.6}, "structure": {"cell": {"a": 7.735}, "sites": [["Sr", "4a", 0, 0, 0], ["Ca", "4b", 0.5, 0.5, 0.5], ["In", "4c", 0.25, 0.25, 0.25], ["Ga", "4d", 0.75, 0.75, 0.75]], "relaxed_in": "r²SCAN", "starting_structure": "a calculated one from the Alexandria database"}, "ground_state": {"method": "r²SCAN", "program": "dft", "energy_above_hull_meV_per_atom": 80, "magnetic_order": "none"}, "notes_on_the_results": {"notes": ["On their own k-mesh, these sums have 0.49 states per eV and atom at the Fermi level."]}, "run_times": {"this_property": ["r²SCAN single point with band energies, 8 runs (4 atoms, 7×7×7 k-mesh): from 7 s (bands at 35 k-points) to 26 s (bands at 320 k-points) on 4 vCPUs (Intel Xeon), summing to 2.2 min.", "r²SCAN single point with band energies (4 atoms, 7×7×7 k-mesh, bands at 969 k-points): 23 s on 16 vCPUs (Intel Xeon).", "BoltzTraP2, band interpolation and Boltzmann transport, 5 runs (4 atoms): from 7 s (3 bands, 35 irreducible k-points) to 18 s (5 bands, 969 irreducible k-points) on 4 vCPUs (AMD EPYC), summing to 53 s.", "Together these used 19 vCPU-minutes."]}}